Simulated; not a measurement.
{"material": "amorphous Si₅₆Al₃₅Zr₉ oxynitride with 34% N", "family": "silicate glasses and oxynitrides", "design": {"base": "Si", "second": "Zr", "second_percent": 9, "third": "Al", "third_percent": 35, "fourth": null, "fourth_percent": 0, "nitrogen": 34}, "nominal_atomic_percent": {"Al": 13.67, "N": 20.72, "O": 40.22, "Si": 21.88, "Zr": 3.52}, "method": "One cell of this glass, which learned potentials quenched from the melt and DFT then relaxed. One cell's values scatter about the glass's. Springs kept the hot anions from pairing. So fast a quench leaves more disorder than a real glass has, and the composition may really crystallise or unmix. VASP then calculated the cells in r²SCAN+rVV10 at one k-point, without spin. A learned potential proposes how the ions follow a strain or a field, and directions in which it slides are pinned. That can leave one cell's modulus a fifth too high. The moduli are Voigt's averages, an upper bound. Neighbours are counted within 1.32 times the cation's usual distance to its three nearest anions, and their means are over the cations. The mean bond length averages each kind of bond's median. The formation energy is from the elements' crystals and molecules, with no correction. The electrons' responses are plain r²SCAN's. The spectrum is of independent electrons on a finer mesh, with the empty bands raised by HSE06's shift. Tauc's line is fitted where α is 30,000 to 200,000 per cm, and no gap is given where it ends well below the cells' lowest transitions. The index is at 633 nm, from ε∞ in a finite field, with that spectrum's dispersion.", "check_against_measurements": {"summary": "Against measurements on dense films and bulk glasses of oxides and oxynitrides, this method's mean error, and its root-mean-square error in a change, were: density 1% low and 5% (45 cases); Young's modulus 18% low and 21% (29 cases); index 1% high and 3% (34 cases); dielectric constant κ 3% low and 37% (76 cases); Tauc gap 13% low and 23% (31 cases, and 1 with no value). Over amorphous materials of all sorts, they were 1% high and 2% for 50 bond lengths, and 1% high and 13% for 53 coordination numbers. No formation energy or thermal conductivity was compared.", "properties": {"density": {"bar": "met", "least_change_taken_as_resolved": "12%"}, "Young's modulus": {"bar": "missed, with an error in a change of 21% (23% among films), against a bar of 11% and 64% for predicting no change", "least_change_taken_as_resolved": "26%"}, "refractive index": {"bar": "missed, with an error in a change of 4.1% among films, against a bar of 3.5% and 19% for predicting no change", "least_change_taken_as_resolved": "7%"}, "dielectric constant κ": {"bar": "missed, with an error in a change of 37% (45% among films), against a bar of 15% and 90% for predicting no change", "least_change_taken_as_resolved": "45%"}, "Tauc gap": {"bar": "missed, with an error in a change of 23%, against a bar of 9% and 39% for predicting no change", "least_change_taken_as_resolved": "26%"}, "mean bond length": {"bar": "missed, with an error in a change of 2.7% among films, against a bar of 2% and 22% for predicting no change", "least_change_taken_as_resolved": "4%"}, "mean coordination number": {"bar": "missed, with an error in a change of 13% (15% among films), against a bar of 10% and 69% for predicting no change", "least_change_taken_as_resolved": "17%"}}}, "atoms_in_the_cell": {"Al": 14, "N": 20, "O": 39, "Si": 21, "Zr": 3}, "density_g_per_cm3": 3.07, "youngs_modulus_gpa": 155.22, "mean_coordination": 4.316, "mean_bond_length_angstrom": 1.793, "formation_energy_ev_per_atom": -2.392, "static_dielectric_constant": 7.924, "refractive_index": 1.795, "tauc_gap_ev": 4.306, "bulk_modulus_gpa": 100.444, "shear_modulus_gpa": 62.466, "electronic_dielectric_constant": 3.149, "hse06_gap_between_levels_at_gamma_ev": 4.164, "failures": [], "structure_from_the_learned_potential": {"cubic_cell_side_angstrom": 10.517, "positions_angstrom": {"Al": [[5.048, 0.916, 4.969], [6.878, 3.499, 2.32], [2.545, 0.23, 6.905], [4.814, 4.557, 0.013], [4.611, 8.756, 5.761], [4.902, 3.917, 4.677], [7.886, 2.931, 5.191], [10.065, 1.935, 10.144], [9.084, 4.164, 7.64], [7.004, 9.532, 3.871], [7.374, 6.164, 10.262], [9.197, 0.955, 7.263], [2.382, 1.808, 4.054], [9.788, 7.687, 0.523]], "N": [[9.378, 3.598, 9.575], [3.048, 1.212, 2.395], [8.025, 4.822, 5.949], [7.462, 4.928, 8.521], [2.015, 6.724, 8.44], [8.336, 3.093, 3.426], [4.383, 3.51, 9.018], [6.9, 4.418, 0.59], [6.064, 1.833, 1.615], [7.193, 10.39, 10.323], [0.966, 2.338, 0.769], [5.188, 9.879, 3.759], [3.411, 5.822, 0.493], [1.786, 9.535, 8.091], [3.861, 7.697, 4.428], [10.339, 0.92, 8.695], [3.857, 2.408, 5.031], [1.408, 10.169, 0.279], [3.48, 8.339, 10.082], [9.727, 8.931, 9.672]], "O": [[8.136, 8.257, 4.007], [1.806, 4.32, 7.253], [8.806, 1.66, 0.962], [3.69, 5.071, 5.322], [8.591, 7.475, 6.551], [2.941, 1.701, 7.869], [4.083, 10.424, 6.119], [7.771, 10.409, 2.571], [3.592, 1.325, 0.071], [5.776, 4.354, 3.327], [2.319, 5.778, 3.202], [0.222, 0.774, 3.378], [7.161, 8.355, 8.52], [5.043, 7.815, 1.817], [2.821, 8.899, 2.211], [6.143, 6.622, 6.861], [7.825, 7.796, 0.38], [5.162, 0.745, 8.66], [1.727, 6.597, 5.762], [6.585, 1.728, 5.185], [7.075, 2.302, 9.217], [1.195, 4.909, 10.244], [10.322, 4.479, 1.706], [1.655, 0.602, 5.352], [9.846, 6.395, 4.458], [8.958, 2.643, 6.721], [1.384, 3.184, 3.482], [6.415, 8.967, 5.902], [10.199, 5.561, 7.069], [10.007, 7.756, 2.194], [5.607, 6.4, 10.072], [1.227, 7.446, 0.425], [3.992, 3.508, 1.36], [4.047, 8.152, 7.322], [9.33, 6.071, 10.351], [0.257, 8.855, 4.424], [5.6, 4.039, 6.448], [7.646, 0.291, 7.698], [9.577, 0.2, 5.763]], "Si": [[8.017, 8.994, 9.771], [9.106, 6.122, 5.834], [4.238, 8.626, 3.054], [2.246, 8.783, 0.719], [4.483, 7.205, 0.418], [2.083, 6.275, 10.06], [7.098, 7.956, 6.959], [2.89, 8.26, 8.385], [4.065, 1.858, 9.085], [2.894, 6.334, 4.624], [7.588, 3.698, 9.729], [9.66, 7.869, 3.72], [1.359, 5.854, 7.131], [10.135, 4.708, 0.118], [7.391, 0.753, 1.293], [0.23, 10.428, 4.74], [0.503, 9.986, 9.214], [6.688, 5.121, 6.989], [6.754, 0.751, 8.92], [4.39, 1.902, 1.565], [2.035, 1.084, 0.978]], "Zr": [[2.028, 4.343, 1.894], [10.026, 2.488, 2.618], [3.579, 3.564, 7.008]]}}, "structure_relaxed_by_dft": {"cubic_cell_side_angstrom": 10.509, "positions_angstrom": {"Al": [[5.037, 0.916, 4.972], [6.869, 3.505, 2.321], [2.542, 0.227, 6.903], [4.815, 4.555, 0.011], [4.614, 8.756, 5.749], [4.894, 3.914, 4.681], [7.878, 2.926, 5.187], [10.057, 1.933, 10.141], [9.067, 4.162, 7.63], [6.998, 9.513, 3.9], [7.373, 6.164, 10.247], [9.187, 0.955, 7.259], [2.373, 1.802, 4.05], [9.786, 7.678, 0.513]], "N": [[9.372, 3.593, 9.563], [3.041, 1.217, 2.394], [8.021, 4.817, 5.935], [7.455, 4.926, 8.513], [2.02, 6.714, 8.426], [8.324, 3.089, 3.42], [4.368, 3.513, 9.014], [6.893, 4.414, 0.592], [6.059, 1.837, 1.613], [7.178, 10.377, 10.329], [0.957, 2.336, 0.779], [5.182, 9.873, 3.764], [3.411, 5.818, 0.497], [1.784, 9.518, 8.08], [3.86, 7.692, 4.428], [10.341, 0.928, 8.683], [3.846, 2.406, 5.03], [1.404, 10.16, 0.274], [3.483, 8.331, 10.067], [9.715, 8.926, 9.66]], "O": [[8.134, 8.235, 3.998], [1.787, 4.306, 7.248], [8.791, 1.669, 0.961], [3.681, 5.07, 5.322], [8.599, 7.475, 6.549], [2.93, 1.696, 7.864], [4.083, 10.416, 6.124], [7.761, 10.408, 2.599], [3.582, 1.328, 0.069], [5.763, 4.353, 3.331], [2.31, 5.779, 3.197], [0.224, 0.77, 3.374], [7.151, 8.344, 8.517], [5.045, 7.803, 1.817], [2.821, 8.889, 2.209], [6.149, 6.627, 6.836], [7.821, 7.785, 0.388], [5.155, 0.746, 8.657], [1.717, 6.599, 5.756], [6.568, 1.738, 5.186], [7.072, 2.299, 9.209], [1.201, 4.899, 10.234], [10.31, 4.481, 1.705], [1.652, 0.595, 5.354], [9.847, 6.38, 4.446], [8.943, 2.637, 6.718], [1.385, 3.186, 3.486], [6.43, 8.97, 5.877], [10.187, 5.559, 7.065], [10.016, 7.76, 2.183], [5.606, 6.389, 10.062], [1.229, 7.443, 0.408], [3.993, 3.511, 1.362], [4.057, 8.137, 7.309], [9.327, 6.066, 10.338], [0.267, 8.84, 4.424], [5.592, 4.042, 6.444], [7.646, 0.277, 7.707], [9.564, 0.195, 5.76]], "Si": [[8.008, 8.986, 9.768], [9.099, 6.117, 5.822], [4.242, 8.62, 3.054], [2.248, 8.78, 0.715], [4.484, 7.201, 0.414], [2.088, 6.266, 10.048], [7.104, 7.96, 6.95], [2.896, 8.25, 8.37], [4.058, 1.862, 9.074], [2.888, 6.335, 4.622], [7.581, 3.695, 9.724], [9.662, 7.856, 3.71], [1.353, 5.849, 7.122], [10.129, 4.7, 0.111], [7.384, 0.751, 1.309], [0.231, 10.415, 4.739], [0.502, 9.978, 9.198], [6.686, 5.122, 6.979], [6.747, 0.746, 8.926], [4.385, 1.903, 1.567], [2.029, 1.081, 0.98]], "Zr": [[2.024, 4.345, 1.889], [10.016, 2.49, 2.621], [3.568, 3.565, 6.995]]}}, "run_times": ["melt and quench on the learned potential PET-MAD-S 1.6, 5 runs (97 to 100 atoms): 6,294 to 6,880 s each on 4 vCPUs (AMD EPYC).", "r²SCAN+rVV10 relaxation in VASP, 6 runs (97 to 100 atoms): 171 to 528 s each on 16 vCPUs (AMD EPYC).", "r²SCAN response to a field in VASP, 4 runs (97 to 100 atoms): 1,132 to 1,198 s each on 16 vCPUs (AMD EPYC).", "r²SCAN+rVV10 force constants in VASP, 4 runs (97 to 100 atoms): 351 to 575 s each on 16 vCPUs (AMD EPYC).", "r²SCAN+rVV10 elastic constants in VASP, 6 runs (97 to 100 atoms): 459 to 660 s each on 16 vCPUs (AMD EPYC).", "HSE06 levels in VASP, 4 runs (97 to 100 atoms): 99 to 126 s each on 16 vCPUs (AMD EPYC, Intel Xeon).", "r²SCAN optical spectrum in VASP, 4 runs (97 to 100 atoms): 429 to 984 s each on 16 vCPUs (AMD EPYC).", "melt and quench on the learned potential PET-MAD-S 1.6 (with VASP's single points, to correct its pressure) (100 atoms): 2,905 s on 4 vCPUs (Intel Xeon)."]}